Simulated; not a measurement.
{"formula": "AgMg(CO3)2", "space_group": "P-1", "property": "band gap and magnetic moments under pressure", "method": {"name": "r²SCAN, from cells of slightly less and more volume with the shape and atoms relaxed, at 0 K", "program": "dft", "known_error": "In our tests of r²SCAN on nine mostly stiff crystals without moments, the gap's dE/d ln V was on average 1.0 eV from the measured one and its dE/dP 7 meV per GPa, though a soft crystal's error per GPa can be many times that, and those tests say nothing of a magnet's slopes."}, "notes": ["The remaining notes are on the crystal's structure and ground state.", "r²SCAN can choose the wrong magnetic order, or give one to a crystal that really has none."], "caution": "Some of these results are doubtful; see the notes after them.", "structure": {"cell": {"a": 4.727, "b": 4.796, "c": 5.708, "alpha": 88.63, "beta": 67.77, "gamma": 61.79}, "sites": [["Ag", "1a", 0, 0, 0], ["Mg", "1g", 0, 0.5, 0.5], ["C", "2i", 0.4693, 0.7799, 0.2659], ["O", "2i", 0.2317, 0.0572, 0.2528], ["O", "2i", 0.2439, 0.2466, 0.7366], ["O", "2i", 0.427, 0.5388, 0.2792]], "relaxed_in": "r²SCAN", "starting_structure": "a calculated one from the Alexandria database"}, "values": {"gap_slope_with_pressure_meV_per_GPa": 11.6, "gap_slope_with_log_volume_eV": -0.99, "least_direct_gap_slope_with_log_volume_eV": -0.11, "log_moment_slope_with_log_volume": 0.11, "hydrostatic_bulk_modulus_GPa": 85.0}, "ground_state": {"method": "r²SCAN", "program": "dft", "energy_above_hull_meV_per_atom": 7, "band_gap_eV": 0.66, "magnetic_order": "antiferromagnetic"}, "notes_on_the_results": {"notes": ["With 2% less and more volume (steps of 0.02 in ln V), and the shape and atoms relaxed, in the same magnetic order, the pressure changes by +1.81 and −1.59 GPa, which is a bulk modulus of 85.0 GPa. Each 1% of volume changes a by 0.12%, b by 0.21% and c by 0.44%, and the angles too.", "The r²SCAN gap changes by +19 meV when squeezed and by −21 meV when stretched, so dE/d ln V is −0.99 eV and dE/dP is 11.6 meV per GPa.", "The least direct gap changes by 0 meV when squeezed and by −4 meV when stretched, so its dE/d ln V is −0.11 eV and its dE/dP is 1.3 meV per GPa. The two sides differ, so that slope is rough.", "The integral of the spin density's size, which is 0.11 μB per atom, changes by −0.22% when squeezed and by +0.22% when stretched, so d ln m/d ln V is 0.11.", "A slope of under 1 eV in the volume is within the method's error, so even its sign is unsure.", "The remaining notes are on the crystal's structure and ground state.", "The crystal's relaxation began in space group R-3 with 10 atoms in the primitive cell, and didn't keep that symmetry.", "Without a U, the gap in r²SCAN of a compound with moments on an open d shell can be several times too narrow."]}, "run_times": {"this_property": ["r²SCAN relaxation in a fixed cell, 9 runs (20 atoms, 192 k-points, spin-polarised): from 19 s (2 steps) to 47 s (5 steps) on 16 vCPUs (AMD EPYC), summing to 5.3 min.", "r²SCAN single point with band energies, 3 runs (20 atoms, 192 k-points, bands at 97 k-points, spin-polarised): 19 to 25 s each on 16 vCPUs (AMD EPYC), summing to 66 s.", "Together these used 1.7 vCPU-hours."]}}